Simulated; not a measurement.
{"formula": "La4PdPt2", "space_group": "C2/m", "property": "plasma frequency and Fermi velocity", "method": {"name": "r²SCAN", "program": "The DFT code and BoltzTraP2 26.3.1", "known_error": "In our tests on 28 metals, its plasma frequencies missed the measured ones by 13% in the median and were mostly too high, most of all in the magnets Fe and FeSn, at 1.7 and 2.6 times the measured."}, "notes": ["BoltzTraP2 interpolated the bands from 783 irreducible k-points. The sums over the Fermi surface are at 300 K, without spin–orbit coupling. The plasma frequency is Drude's, unscreened. All electrons are taken to have one mean free path λ, which isn't calculated. Correlations that make electrons heavier are left out."], "values": {"plasma_frequency_eV": 2.85, "rms_fermi_velocity_1e5_m_per_s": 3.94, "resistivity_times_mean_free_path_1e-16_ohm_m2": 24.7, "lowest_plasma_frequency_eV": 2.67, "highest_plasma_frequency_eV": 3.07, "resistivity_times_mean_free_path_along_best_axis_1e-16_ohm_m2": 21.3, "resistivity_times_mean_free_path_along_worst_axis_1e-16_ohm_m2": 27.7}, "structure": {"cell": {"a": 14.749, "b": 4.387, "c": 7.407, "beta": 118.56}, "sites": [["La", "4i", 0.1453, 0, 0.7856], ["La", "4i", 0.3875, 0, 0.6931], ["Pd", "2a", 0, 0, 0], ["Pt", "4i", 0.2268, 0, 0.236]], "relaxed_in": "r²SCAN", "starting_structure": "a calculated one from the Alexandria database"}, "ground_state": {"method": "r²SCAN", "program": "dft", "energy_above_hull_meV_per_atom": 59, "magnetic_order": "none"}, "notes_on_the_results": {"notes": ["The plasma frequency is 3.07 eV at 4° from a, 2.81 along b and 2.67 at 4° from the normal to the ab plane, with a root mean square of 2.85. On their own k-mesh, these sums have 0.60 states per eV and atom at the Fermi level.", "The resistivity times λ is 21.3 × 10⁻¹⁶ Ω m² at 14° from the normal to the bc plane, 26.0 along b and 27.7 at 14° from c, with a harmonic mean of 24.7."]}, "run_times": {"this_property": ["r²SCAN single point with band energies, 5 runs (7 atoms, 225 k-points): from 13 s (bands at 112 k-points) to 31 s (bands at 783 k-points) on 16 vCPUs (AMD EPYC), summing to 1.8 min.", "BoltzTraP2, band interpolation and Boltzmann transport, 3 runs (7 atoms, 6 bands): from 3 s (112 irreducible k-points) to 4 s (783 irreducible k-points) on 4 vCPUs (AMD EPYC), summing to 11 s.", "Together these used 30 vCPU-minutes."]}}